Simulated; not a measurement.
{"formula": "Sr2MnSn2O8", "space_group": "C2/m", "property": "lattice thermal conductivity", "of": {"temperature_K": 600}, "method": {"name": "the phonons' Boltzmann equation with three-phonon, four-phonon and isotope scattering but none by spins, and wave-like tunnelling between branches, on forces from r²SCAN+U", "program": "The DFT code, phono3py 4.13 and FourPhonon 1.3, with our own scripts for the force constants", "known_error": "In our test of r²SCAN near 300 K on 44 crystals that are bonded in three dimensions, it lay typically 13% above single crystals' measured values and 50% above polycrystals', and one in ten was off by a factor of 2. None of those was a metal or a magnet, or held hydrogen."}, "notes": ["The crystal is taken as perfectly ordered, and any mixing of its elements on one kind of site, as in a solid solution, would usually lower the conductivity, and greatly if their masses differ widely.", "The conductivity is a mean over directions, for the perfect lattice as it is at 0 K, whether or not that survives to this temperature.", "The force constants were fitted to the forces in 54 randomly displaced supercells, with Born charges found by perturbation theory with PBEsol+U, on the crystal as relaxed in that, with a U of 3.9 eV on Mn.", "The strongest bonds set the cubic forces' share, which says little of a loosely held atom.", "The carriers' medians are weighted by the heat that each mode carries, and that of the free path needn't be the product of the other two. These medians follow whichever modes still carry the heat, so more scattering can raise them.", "Branches are counted from the lowest at each wavevector.", "The phonons' mesh has 630 wavevectors, and a listed mode's share of the heat is that of all its equivalent wavevectors together. The modes nearest Γ also stand for the longer waves that the mesh misses, so their shares, and those of the lowest frequencies, depend on the mesh.", "Tunnelling between branches is in the conductivity, and is left out of the shares of the heat and of the medians.", "An element's sites are numbered in the order in which the structure lists them.", "The heat capacity and the diffusivity too are the vibrations' alone.", "Wavevectors q are in the reciprocal axes of the conventional cell.", "The values leave out spin–orbit coupling.", "The remaining notes are on the crystal's structure and ground state.", "In our tests on oxides, the gap in r²SCAN with a U missed measured ones by 0.5 eV on average, and was about as often too wide as too narrow.", "r²SCAN+U can choose the wrong magnetic order, or give one to a crystal that really has none."], "structure": {"cell": {"a": 11.774, "b": 6.432, "c": 5.103, "beta": 109.74}, "sites": [["Sr", "4i", 0.2796, 0, 0.8483], ["Mn", "2a", 0, 0, 0], ["Sn", "4h", 0, 0.2589, 0.5], ["O", "4i", 0.094, 0, 0.3918], ["O", "4i", 0.3873, 0, 0.5127], ["O", "8j", 0.0976, 0.2068, 0.9085]], "relaxed_in": "r²SCAN+U (U = 1.7 eV on Mn)", "starting_structure": "a calculated one from the Open Quantum Materials Database"}, "values": {"conductivity_W_per_m_K": 4.7, "conductivity_by_axis_W_per_m_K": {"a": 3.7, "b": 5.6, "c": 4.9}, "isotopically_pure_conductivity_W_per_m_K": 4.7, "conductivity_in_100_nm_grains_W_per_m_K": 3.2, "conductivity_by_axis_within_one_100_nm_grain_W_per_m_K": {"a": 2.5, "b": 3.9, "c": 3.3}, "frequency_below_which_heat_is_carried_in_100_nm_grains_cm-1": {"50%": 71, "90%": 181}, "percent_of_heat_by_the_lowest_three_branches_in_100_nm_grains": 74, "lattice_thermal_diffusivity_mm2_per_s": 1.7, "isochoric_heat_capacity_MJ_per_m3_K": 2.76, "heat_carriers": {"median_free_path_nm": 35, "median_speed_km_per_s": 3.0, "median_lifetime_ps": 10, "percent_of_heat_capacity_that_carries_half_the_heat": 0.57}, "frequency_below_which_heat_is_carried_cm-1": {"50%": 58, "90%": 143}, "percent_of_heat_by_frequency_cm-1": {"0 to 50": 42, "50 to 75": 27, "75 to 100": 12, "100 to 125": 6, "125 to 150": 4, "150 to 175": 2, "175 to 200": 1, "200 to 225": 1, "225 to 250": 0, "over 250": 5}, "percent_of_heat_by_branch": {"1": 24, "2": 32, "3": 27, "4": 2, "5": 2, "6": 2, "7 to 39": 11}, "modes_that_carry_the_most_heat": [{"branch": 3, "at": "q = (0, 1/7, 0)", "equivalent_wavevectors": 2, "frequency_cm-1": 47, "speed_km_per_s": 6.2, "lifetime_ps": 28, "percent_of_heat": 3.6}, {"branch": 3, "at": "q = (1/5, 1/7, −1/9)", "equivalent_wavevectors": 4, "frequency_cm-1": 65, "speed_km_per_s": 5.7, "lifetime_ps": 15, "percent_of_heat": 2.6}, {"branch": 2, "at": "q = (1/5, 0, −1/9)", "equivalent_wavevectors": 2, "frequency_cm-1": 26, "speed_km_per_s": 3.3, "lifetime_ps": 74, "percent_of_heat": 2.5}, {"branch": 3, "at": "q = (1/5, 1/7, 0)", "equivalent_wavevectors": 4, "frequency_cm-1": 54, "speed_km_per_s": 5.8, "lifetime_ps": 14, "percent_of_heat": 2.5}, {"branch": 3, "at": "q = (1/5, 0, 0)", "equivalent_wavevectors": 2, "frequency_cm-1": 34, "speed_km_per_s": 5.5, "lifetime_ps": 33, "percent_of_heat": 2.4}, {"branch": 2, "at": "q = (0, 1/7, 0)", "equivalent_wavevectors": 2, "frequency_cm-1": 26, "speed_km_per_s": 3.4, "lifetime_ps": 58, "percent_of_heat": 2.3}, {"branch": 3, "at": "q = (0, 0, 1/9)", "equivalent_wavevectors": 2, "frequency_cm-1": 43, "speed_km_per_s": 5.5, "lifetime_ps": 22, "percent_of_heat": 2.1}, {"branch": 2, "at": "q = (0, 0, 1/9)", "equivalent_wavevectors": 2, "frequency_cm-1": 28, "speed_km_per_s": 3.6, "lifetime_ps": 50, "percent_of_heat": 2.0}], "heat_capacity_weighted_anharmonic_linewidth_percent_of_frequency": 2.9, "cubic_forces_at_classical_thermal_displacements_percent_of_harmonic": 21, "four_phonon_percent_of_heat_carrying_phonons_scattering": 7, "tunnelling_percent_of_conductivity": 8}, "ground_state": {"method": "r²SCAN+U", "program": "dft", "energy_above_hull_meV_per_atom": 26, "magnetic_order": "antiferromagnetic"}, "notes_on_the_results": {"notes": ["The forces are those of the antiferromagnetic state that was calculated, at 0 K. Its spins then have less symmetry than the crystal, so the fit averages the force constants over their domains, and misses the harmonic forces by 0.5%. Heat that the spins carry is left out, and so is their scattering of phonons. That scattering would lower the lattice's part, above all where the spins are disordered. In our test at 300 K, MnF₂, MnO and MnTe, and NiO and Fe₂O₃ with a U, came out at 0.7 to 1.4 times their measured conductivities, but Cr₂O₃ at 3.4 times.", "The conductivity would be 7% higher without four-phonon scattering, and unchanged in the relaxation-time approximation.", "Our own correction for the longest sound waves, which phono3py's mesh samples poorly, gives 15% of the conductivity.", "The grains' walls are taken to scatter every phonon. The conductivity in grains includes 0.38 W/(m K) of tunnelling, which was calculated again with the walls' scattering added to the modes' widths. The values by axis within one grain include tunnelling.", "Tunnelling isn't calculated again for the mean values without four-phonon scattering and with one isotope of each element, but is held at 0.38 W/(m K).", "By the fitted force constants, the lowest optical mode at Γ is 113 cm⁻¹, with 58% of its kinetic energy on Sn and 33% on Sr; and the lowest mode of the waves that double the cell, at q = (1/2, 1/2, 1/2), is 58 cm⁻¹, with 47% of its kinetic energy on Sr, 25% on Sn and 21% on O (11% on O2). A mode can be low because its atoms are heavy, so these shares needn't show which atom is held most loosely.", "A separate calculation of its harmonic spectrum, by frozen waves, found no imaginary mode at its own wavevectors."]}, "run_times": {"this_property": ["Drawing of randomly displaced supercells: 2 s on 4 vCPUs (AMD EPYC).", "r²SCAN+U single point, 58 runs (spin-polarised): from 16 s (78 atoms, 4 k-points) to 91 s (130 atoms, 2×2×2 k-mesh) on 16 vCPUs (AMD EPYC), summing to 34 min.", "PBEsol+U single point, 2 runs (26 atoms, spin-polarised): 9 s (30 k-points) and 23 s (120 k-points) on 16 vCPUs (AMD EPYC).", "PBEsol+U relaxation (26 atoms, 30 k-points, spin-polarised, 6 steps): 21 s on 16 vCPUs (AMD EPYC).", "PBEsol+U single point with band energies, 2 runs (26 atoms, 120 k-points, spin-polarised): 36 s (bands at 52 k-points) and 48 s (bands at 106 k-points) on 16 vCPUs (AMD EPYC).", "PBEsol+U DFPT permittivity and Born charges with their ground state (26 atoms, 48 k-points, further k-points of its own for the field's response, spin-polarised): 81 s on 16 vCPUs (AMD EPYC).", "phono3py and FourPhonon, phonon Boltzmann transport with three-phonon scattering and randomly sampled four-phonon processes, after a fit of force constants to given forces (13 atoms, 630 three-phonon q-points): 5.3 min on 16 vCPUs (AMD EPYC).", "Together these used 11 vCPU-hours."]}}